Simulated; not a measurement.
{"formula": "La(SO4)Cl", "space_group": "P2_1/c", "property": "lattice thermal conductivity", "of": {"temperature_K": 300}, "method": {"name": "the phonons' Boltzmann equation with three-phonon, four-phonon and isotope scattering, and wave-like tunnelling between branches, on forces from r²SCAN", "program": "The DFT code, and phono3py 4.13, with our own scripts for the force constants, the four-phonon rates and the isotopes' scattering", "known_error": "In our test of r²SCAN near 300 K on 44 crystals that are bonded in three dimensions, it lay typically 13% above single crystals' measured values and 50% above polycrystals', and one in ten was off by a factor of 2. Our first tests had four-phonon rates from the quartic constants alone. With this record's method, on r²SCAN's or r²SCAN+rVV10's forces from the DFT code, 68 crystals' conductivities near 300 K lay a median of 12% above their measured values, and missed them by a factor of 1.3 on average. Most of those have no molecular ion."}, "notes": ["The crystal is taken as perfectly ordered, and any mixing of its elements on one kind of site, as in a solid solution, would usually lower the conductivity, and greatly if their masses differ widely.", "The conductivity is a mean over directions, for the perfect lattice as it is at 0 K, whether or not that survives to this temperature.", "The force constants were fitted to the forces in 70 randomly displaced supercells, with Born charges found by perturbation theory with r²SCAN.", "The strongest bonds set the cubic forces' share, which says little of a loosely held atom.", "The carriers' medians are weighted by the heat that each mode carries, and that of the free path needn't be the product of the other two. These medians follow whichever modes still carry the heat, so more scattering can raise them.", "Branches are counted from the lowest at each wavevector.", "The phonons' mesh has 175 wavevectors, and a listed mode's share of the heat is that of all its equivalent wavevectors together. The modes nearest Γ also stand for the longer waves that the mesh misses, so their shares, and those of the lowest frequencies, depend on the mesh.", "Tunnelling between branches is in the conductivity, and is left out of the shares of the heat and of the medians.", "An element's sites are numbered in the order in which the structure lists them.", "Wavevectors q are in the reciprocal axes of the conventional cell.", "The remaining notes are on the crystal's structure and ground state.", "The gap in r²SCAN is typically 20 to 30% too narrow, by our tests."], "structure": {"cell": {"a": 6.779, "b": 8.196, "c": 8.654, "beta": 114.05}, "sites": [["La", "4e", 0.1185, 0.1939, 0.2284], ["S", "4e", 0.2763, 0.5823, 0.0647], ["Cl", "4e", 0.231, 0.0348, 0.9709], ["O", "4e", 0.1312, 0.6826, 0.1156], ["O", "4e", 0.1763, 0.5854, 0.8739], ["O", "4e", 0.2841, 0.089, 0.6175], ["O", "4e", 0.4921, 0.6529, 0.1274]], "relaxed_in": "r²SCAN", "starting_structure": "a calculated one from the Materials Project"}, "values": {"conductivity_W_per_m_K": 0.99, "conductivity_by_axis_W_per_m_K": {"a": 1.1, "b": 1.0, "c": 0.91}, "principal_conductivities_W_per_m_K": [0.86, 1.0, 1.1], "isotopically_pure_conductivity_W_per_m_K": 1.0, "conductivity_in_100_nm_grains_W_per_m_K": 0.92, "conductivity_by_axis_within_one_100_nm_grain_W_per_m_K": {"a": 1.0, "b": 0.93, "c": 0.86}, "frequency_below_which_heat_is_carried_in_100_nm_grains_cm-1": {"50%": 63, "90%": 215}, "percent_of_heat_by_the_lowest_three_branches_in_100_nm_grains": 48, "lattice_thermal_diffusivity_mm2_per_s": 0.53, "isochoric_heat_capacity_MJ_per_m3_K": 1.88, "heat_carriers": {"median_free_path_nm": 3.6, "median_speed_km_per_s": 1.9, "median_lifetime_ps": 2.0, "percent_of_heat_capacity_that_carries_half_the_heat": 1.6}, "frequency_below_which_heat_is_carried_cm-1": {"50%": 54, "90%": 208}, "percent_of_heat_by_frequency_cm-1": {"0 to 50": 48, "50 to 100": 22, "100 to 150": 10, "150 to 200": 9, "200 to 250": 5, "250 to 300": 2, "over 300": 4}, "percent_of_heat_by_branch": {"1": 19, "2": 21, "3": 12, "4": 4, "5": 3, "6": 3, "7 to 84": 37}, "modes_that_carry_the_most_heat": [{"branch": 3, "at": "q = (0, 1/5, 0)", "equivalent_wavevectors": 2, "frequency_cm-1": 40, "speed_km_per_s": 4.6, "lifetime_ps": 8.5, "percent_of_heat": 5.5}, {"branch": 1, "at": "q = (1/7, 0, 0)", "equivalent_wavevectors": 2, "frequency_cm-1": 18, "speed_km_per_s": 2.3, "lifetime_ps": 29, "percent_of_heat": 4.0}, {"branch": 2, "at": "q = (0, 1/5, 1/5)", "equivalent_wavevectors": 4, "frequency_cm-1": 30, "speed_km_per_s": 2.5, "lifetime_ps": 9.1, "percent_of_heat": 2.9}, {"branch": 2, "at": "q = (1/7, 0, 0)", "equivalent_wavevectors": 2, "frequency_cm-1": 19, "speed_km_per_s": 2.5, "lifetime_ps": 16, "percent_of_heat": 2.6}, {"branch": 2, "at": "q = (0, 1/5, 0)", "equivalent_wavevectors": 2, "frequency_cm-1": 23, "speed_km_per_s": 2.8, "lifetime_ps": 9.4, "percent_of_heat": 2.3}, {"branch": 2, "at": "q = (1/7, 0, −1/5)", "equivalent_wavevectors": 2, "frequency_cm-1": 24, "speed_km_per_s": 2.7, "lifetime_ps": 10, "percent_of_heat": 2.2}, {"branch": 2, "at": "q = (1/7, 1/5, −1/5)", "equivalent_wavevectors": 4, "frequency_cm-1": 32, "speed_km_per_s": 2.6, "lifetime_ps": 6.0, "percent_of_heat": 2.0}, {"branch": 2, "at": "q = (0, 0, 1/5)", "equivalent_wavevectors": 2, "frequency_cm-1": 20, "speed_km_per_s": 2.3, "lifetime_ps": 12, "percent_of_heat": 1.9}], "heat_capacity_weighted_anharmonic_linewidth_percent_of_frequency": 3.4, "cubic_forces_at_classical_thermal_displacements_percent_of_harmonic": 13, "four_phonon_percent_of_heat_carrying_phonons_scattering": 14, "tunnelling_percent_of_conductivity": 32}, "ground_state": {"method": "r²SCAN", "program": "dft", "energy_above_hull_meV_per_atom": 0, "magnetic_order": "none"}, "notes_on_the_results": {"notes": ["The isotopes' scattering is by Tamura's formula, with each atom's density of modes from our own sum over 11,904 wavevectors, in place of phono3py's widths.", "The four-phonon rates are our own sum of the golden rule. Beside the quartic constants, their amplitude has the cubic ones in second order, which cancel much of the quartic term where stiff bonds swing.", "Resonances, which the three-phonon rates already count, are subtracted from the four-phonon ones, and a rate that then falls below zero is set to zero.", "The direction of the lowest principal value lies 4° from the normal to a and b.", "The conductivity would be 12% higher without four-phonon scattering, and unchanged in the relaxation-time approximation.", "Our own correction for the longest sound waves, which phono3py's mesh samples poorly, gives 10% of the conductivity.", "The grains' walls are taken to scatter every phonon. The conductivity in grains includes 0.32 W/(m K) of tunnelling, which was calculated again with the walls' scattering added to the modes' widths. The values by axis within one grain include tunnelling.", "Tunnelling isn't calculated again for the mean values without four-phonon scattering and with one isotope of each element, but is held at 0.32 W/(m K).", "By the fitted force constants, the lowest optical mode at Γ is 51 cm⁻¹, with 67% of its kinetic energy on La and 22% on O; and the lowest mode of the waves that double the cell, at q = (0, 0, 1/2), is 39 cm⁻¹, with 54% of its kinetic energy on La and 31% on O (11% on O3). Under 40 cm⁻¹ the fit can be off by tens of cm⁻¹, and can hide a weak instability. A mode can be low because its atoms are heavy, so these shares needn't show which atom is held most loosely.", "A separate calculation of its harmonic spectrum, by frozen waves, found no imaginary mode at its own wavevectors."]}, "run_times": {"this_property": ["Drawing of randomly displaced supercells: 3 s on 4 vCPUs (Intel Xeon).", "r²SCAN single point, 64 runs: from 11 s (84 atoms, 4 k-points) to 45 s (140 atoms, 6 k-points) on 16 vCPUs (AMD EPYC), summing to 21 min.", "r²SCAN single point, 10 runs: from 23 s to 26 s (both of those: 84 atoms, 2 k-points) on 4 vCPUs (AMD EPYC), summing to 4.1 min.", "r²SCAN DFPT permittivity and Born charges with their ground state (28 atoms, 24 k-points, further k-points of its own for the field's response): 26 s on 16 vCPUs (AMD EPYC).", "phono3py and our own script, phonon Boltzmann transport with three-phonon scattering and randomly sampled four-phonon processes, after a fit of force constants to given forces (28 atoms, 175 three-phonon q-points): 18 min on 16 vCPUs (AMD EPYC).", "Together these used 11 vCPU-hours."]}}